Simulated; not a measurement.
{"formula": "Cs6BaF8", "space_group": "Fm-3m", "property": "relaxed structure and formation energy", "method": {"name": "r²SCAN", "program": "dft", "known_error": "On oxides and halides in our tests, it missed measured formation enthalpies by 0.07 eV per atom and volumes by 1% on average. Its competing phases and elements may have used any of our builds. Put on one zero, their energies agreed within 0.13 meV per atom in nine of ten, but about one magnetic run in fifty ended in another state."}, "notes": ["A learned potential took the relaxation's first steps, and DFT finished it. No distortion of lower symmetry was looked for, except any that an order of spins or orbitals brings, so the crystal may be unstable against one.", "The hull is built from a list of measured and predicted phases of these elements, in the same method. Most of those were relaxed by a learned potential and then loosely by DFT, which in a few left the potential's cell as it was.", "A label such as F1 counts that element's sites, in the structure's order.", "The formation energy is relative to bcc Cs, bcc Ba and F₂ molecules.", "Our list of phases has no other structure of this formula, so none was compared.", "The gap of a halide in r²SCAN is typically 25 to 35% too narrow, by our tests."], "structure": {"cell": {"a": 12.011}, "sites": [["Cs", "24d", 0, 0.25, 0.25], ["Ba", "4a", 0, 0, 0], ["F", "8c", 0.25, 0.25, 0.25], ["F", "24e", 0.2144, 0, 0]], "relaxed_in": "r²SCAN", "before_relaxation": {"source": "a calculated one from the Alexandria database", "space_group": "Fm-3m", "cell": {"a": 12.177}, "sites": [["Cs", "24d", 0, 0.25, 0.25], ["Ba", "4a", 0, 0, 0], ["F", "8c", 0.25, 0.25, 0.25], ["F", "24e", 0.214, 0, 0]]}}, "values": {"formation_energy_eV_per_atom": -3.088, "energy_above_hull_meV_per_atom": 34, "cohesive_energy_eV_per_atom": 3.97, "band_gap_eV": 5.97, "gap_is_direct": true, "least_direct_gap_eV": 5.97, "density_g_per_cm3": 4.17, "volume_Å3_per_atom": 28.88, "magnetic_order": "none", "dimensions_of_bonding": 3, "is_polar": false, "nearest_neighbours_Å": {"Ba–F": 2.58, "Cs–F": 3.0}, "neighbours": {"Cs": "6 F (2 at 3.00 and 4 at 3.03 Å) [CsF₆ octahedron, angles 74 to 106°]", "Ba": "6 F at 2.58 Å [BaF₆ octahedron]", "F1": "6 Cs at 3.00 Å", "F2": "1 Ba at 2.58 Å and 4 Cs at 3.03 Å"}, "lowest_mixture_of_other_formulas": [{"formula": "CsF", "space_group": "Fm-3m", "share_of_atoms": 0.8, "formation_energy_eV_per_atom": -2.856, "structure_is_from": "the Materials Project"}, {"formula": "BaF2", "space_group": "Fm-3m", "share_of_atoms": 0.2, "formation_energy_eV_per_atom": -4.183, "structure_is_from": "the Materials Project"}], "energy_above_that_mixture_meV_per_atom": 34}, "notes_on_the_results": {"notes": ["The relaxed crystal is itself among the listed phases, one from Alexandria.", "No moments survive from a start with parallel spins.", "The band gap is direct, at Γ."]}, "run_times": {"relaxation_and_ground_state": ["The learned potential PET-MAD, first guess at the structure, which DFT may not use (15 atoms): 11 s on 4 vCPUs (AMD EPYC).", "r²SCAN single point, 2 runs (15 atoms): 8 s (3×3×3 k-mesh, spin-polarised) and 12 s (5×5×5 k-mesh) on 4 vCPUs (Intel Xeon).", "r²SCAN relaxation (15 atoms, 3×3×3 k-mesh, 4 steps): 13 s on 4 vCPUs (Intel Xeon).", "r²SCAN single point with band energies, 2 runs (15 atoms, 3×3×3 k-mesh): 8 s (bands at 2 k-points) and 19 s (bands at 22 k-points) on 4 vCPUs (Intel Xeon).", "Together these used 4.7 vCPU-minutes."]}}